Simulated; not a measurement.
{"what": "The least recoil energy that knocks Cl off a surface, as in sputtering and in the ion step of plasma atomic layer etching", "surface": "amorphous HfO₂ with 6.7 OH per nm², then modified (OH replaced by Cl: 6 in the cell, or 5.0 per nm²)", "kick": "It's given to the Cl atom, along the outward normal.", "series": "Other records change the material, its ending, the modifier, its coverage, the kicked atoms or the angle.", "method": "Born–Oppenheimer molecular dynamics in plane-wave PAW DFT, with r²SCAN in VASP, a cutoff of 400 eV and no dipole correction. It has Γ alone, Gaussian smearing of 0.08 eV, whose free energy it follows, and the PAW files Cl, H, Hf_pv and O.", "search": "The kicked atoms are given one common velocity, and the rest start still, at 0 K. Velocity Verlet moves them on VASP's forces, with no thermostat and a time step that keeps each move under about 0.1 Å. As bonds stretch, the electrons are solved again from spin-polarised starts, and a lower state is taken. A trial near the threshold then goes back to about where that state became the lower. The energy that it still gains is added to the outward motion of the kicked atoms and their ligands. A trial ends once the leading atom has turned back, or has come clear, with whatever it carries, by 2.5 Å more than the covalent radii's sum and at least 4 Å, or by 0.8 Å less once it's over the whole slab and pulled by under 0.2 eV/Å. One that does neither in 1.6 ps or 700 steps, or that nears the slab's next image, counts as not leaving. One that is clear counts as leaving if it has energy to spare. That is its kinetic energy along the normal, less the binding that remains and the numerical drift of the total energy, of which a hot molecule, or one with atoms that weren't kicked, is charged only its rise's share. The binding comes from the slab and the fragment calculated apart, each neutral and as it stands. Kicks are tried until one that takes it off and one that doesn't lie within 6%. That assumes that a stronger kick never does less, which can fail where the atom runs into others or can take them with it. Where that seemed likely, a weaker kick was tried too.", "limits": "This is one site and one direction, and counts only the first flight. What leaves is taken to be neutral, and the electrons stay in their lowest state that was found. Their total spin is free to change, which a real flight may be too quick for, and would then cost more. There are no vibrations, which would spread the threshold, and no spin–orbit coupling, which would lower it for a heavy open-shell atom. It isn't the ion energy at which sputtering begins, since an ion passes on only part of its energy, and that has to be turned outwards.", "check_against_measurements": "Three thresholds in r²SCAN were checked against electron-beam damage. A threshold's largest part is the energy to free an atom, which was checked by 24 elements' cohesive energies, without zero-point or spin–orbit terms. In r²SCAN those are a mean of 0.36 eV (6%) off, and the differences between elements 0.51 eV (25%), of which 94% have the right sign. The three thresholds meet the marks that were set beforehand, and those differences miss theirs, of 20%. Neither check has a surface of this sort, so it's unchecked.", "slab": "Hf₂₈Cl₆H₈O₅₇, over 119 Å². The slab was cut from a glass that the learned potential PET-MAD-S 1.6 quenched from the melt, and that r²SCAN+rVV10 relaxed to zero stress. Its lower part is held, and carries three split water molecules. That potential placed the water, and annealed the slab, and r²SCAN+rVV10 then chose among several forms. Of the surface before its modification: This is one patch of 1.2 nm² of one glass, whose sites differ from each other and from other patches'. The modified layer is the lowest, in r²SCAN+rVV10 in our DFT code, of those that learned potentials proposed after 7,172 trial structures. A plasma leaves a layer that is less ordered, and often thicker. Its lattice is r²SCAN+rVV10's, from our DFT code. Its free atoms were relaxed in r²SCAN in VASP, to a largest force of 0.04 eV/Å.", "threshold_in_r²SCAN": {"eV": 7.42, "between_eV": [7.289, 7.69], "found": "where the spare energy vanishes, by interpolation", "the_Cl_leaves_just_above_it_as": "Cl", "ratio_to_the_frozen_removal_energy": 1.32}, "doubts": ["Some of these results are doubtful; see the notes after them."], "the_kicked_atoms": {"about": "In r²SCAN, before the kick. Bonds are judged by distance, up to 1.25 times the covalent radii's sum, but none is counted between a compound's cations, and only one for an H on a non-metal. Bader's charges scatter by about 0.1 e between like atoms.", "kicked_mass_Da": 35.5, "depth_of_the_Cl_under_the_highest_atom_Å": 2.01, "bonds_to_the_rest_Å": {"Cl–Hf": [2.57, 2.82, 2.85]}, "Bader_charges_e": {"the_kicked_Cl": -0.68, "mean_of_the_atoms_that_hold_it": {"Hf": 2.56}}, "the_slab's_gap_on_these_k_points_eV": 4.4}, "frozen_removal_energy": {"about": "The energy to take the kicked atoms far away with every atom frozen, theirs and the slab's, as single points on the r²SCAN structure. The slab and the free atoms are each neutral, and each the lowest that a few starting spins led to. The other methods start from r²SCAN's electronic states, and only rVV10 has long-range dispersion. Nothing relaxes, so it's more than a desorption energy.", "eV": {"r²SCAN": 5.64, "r²SCAN+rVV10": 5.8, "PBEsol": 5.76, "RPBE": 4.98, "HSE06": 5.5}, "the_methods": "agree that it costs energy", "spread_eV": 0.82, "spread_%_of_r²SCAN's": 14.6, "moments_in_r²SCAN_μB": {"free Cl": 1, "the slab that is left": 1.0}}, "trials_in_r²SCAN": [{"kick_eV": 7.289, "outcome": "Cl comes clear, but would fall back", "after_fs": 115, "steps_calculated": 77, "highest_rise_Å": 4.52, "kinetic_energy_along_the_normal_eV": 1.34, "binding_that_remains_eV": 1.44, "spare_eV": -0.17, "gained_by_changes_of_spin_state_eV": 0.02, "drift_of_the_total_energy_%_of_the_kick": 0.9}, {"kick_eV": 7.69, "outcome": "Cl leaves", "after_fs": 109, "steps_calculated": 73, "highest_rise_Å": 4.6, "kinetic_energy_along_the_normal_eV": 1.76, "binding_that_remains_eV": 1.35, "spare_eV": 0.34, "gained_by_changes_of_spin_state_eV": 0.02, "drift_of_the_total_energy_%_of_the_kick": 0.9}, {"kick_eV": 8.2, "outcome": "Cl leaves", "after_fs": 102, "steps_calculated": 69, "highest_rise_Å": 4.67, "kinetic_energy_along_the_normal_eV": 2.27, "binding_that_remains_eV": 1.27, "spare_eV": 0.95, "gained_by_changes_of_spin_state_eV": 0.02, "drift_of_the_total_energy_%_of_the_kick": 0.7}], "the_slowest_flight_that_left": {"about": "In r²SCAN, after the kick of 7.69 eV. The rise, the kinetic energy and the pull are along the normal, for the centre of mass of the kicked atoms with any ligands that hung on them, less any that have broken away. Their moment is that within the PAW spheres, which hold only part of it.", "columns": ["fs", "rise_Å", "kinetic_energy_eV", "the_cell's_potential_energy_eV", "pull_back_eV_per_Å", "moment_μB"], "rows": [[8.38, 0.53, 6.95, 0.73, 2.2, 0.0], [17.32, 1.06, 5.68, 1.96, 2.48, 0.0], [26.32, 1.53, 4.57, 3.0, 2.14, 0.0], [36.82, 2.02, 3.64, 3.81, 1.58, 0.0], [48.82, 2.53, 2.97, 4.35, 1.1, 0.0], [62.32, 3.05, 2.49, 4.72, 0.8, 0.0], [75.82, 3.53, 2.16, 4.99, 0.6, 0.0], [90.82, 4.03, 1.91, 5.23, 0.41, 0.0], [105.82, 4.5, 1.78, 5.37, 0.26, 0.24]], "hardest_pull_eV_per_Å": 2.5, "at_a_rise_of_Å": 0.97, "as_Cl_comes_clear": {"angle_from_the_normal_deg": 2, "kinetic_energy_of_its_sideways_motion_eV": 0.0, "kinetic_energy_of_the_slab_eV": 0.6, "largest_move_of_an_atom_of_the_slab_Å": 1.8}}, "least_energy_of_a_particle_that_could_give_the_kick": {"about": "By the kinematics of one elastic head-on collision, from the r²SCAN threshold. They hold only for one direct hit from behind the atom, as by an electron that has crossed a thin foil, and aren't thresholds for a plasma's ions.", "an_ion_eV": {"He": 20.4, "Ne": 8.03, "Ar": 7.45, "Kr": 8.88, "Xe": 11.1}, "an_electron_keV": 108.0}, "tests_of_the_method": {"The frozen removal energy in r²SCAN on a shifted 2×2 mesh": {"eV": 5.66, "difference_eV": 0.02, "difference_%": 0.4}}, "structure": {"about": "In Å, with atoms counted from 0.", "cell": [[11.045, 0.0, 0.0], [-0.301, 10.819, 0.0], [0.0, 0.0, 27.5]], "symbols": ["O", "O", "O", "Hf", "Hf", "O", "O", "O", "Hf", "O", "Hf", "Hf", "O", "O", "O", "O", "O", "Hf", "O", "Hf", "Hf", "O", "O", "O", "O", "O", "O", "Hf", "O", "O", "Hf", "O", "Hf", "Hf", "O", "Hf", "O", "O", "O", "Hf", "O", "H", "H", "O", "H", "H", "O", "H", "H", "O", "Hf", "O", "O", "O", "O", "O", "Hf", "Hf", "O", "O", "Hf", "O", "O", "Hf", "O", "O", "O", "O", "Hf", "O", "Hf", "O", "Hf", "O", "O", "O", "O", "Hf", "Hf", "Hf", "Hf", "O", "O", "O", "Hf", "O", "O", "Hf", "O", "Cl", "Cl", "O", "Cl", "Cl", "Cl", "O", "H", "Cl", "H"], "positions": [[4.261, 1.958, 4.916], [9.528, 8.735, 4.066], [10.165, 4.413, 4.75], [1.026, 4.792, 4.981], [-0.088, 9.996, 4.558], [4.146, 7.474, 2.655], [6.901, 8.256, 4.61], [1.971, 3.436, 3.627], [3.057, 7.979, 4.209], [5.046, 4.194, 6.951], [2.333, 1.742, 4.914], [5.618, 2.347, 6.356], [9.872, 0.572, 5.287], [7.57, 2.533, 5.751], [1.544, 9.102, 3.87], [0.983, 5.385, 6.872], [2.018, 6.307, 4.3], [8.725, 8.243, 5.782], [9.403, 6.454, 6.39], [8.717, 4.309, 6.109], [5.617, 9.168, 6.042], [10.53, 9.066, 6.431], [4.279, 2.08, 8.061], [5.564, 0.263, 6.567], [1.72, 0.124, 5.932], [3.958, 7.954, 6.117], [6.887, 7.56, 6.973], [8.797, 1.012, 6.78], [7.66, 9.826, 6.836], [9.74, 2.813, 7.216], [-0.152, 6.857, 7.828], [7.726, 4.499, 7.956], [0.732, 10.249, 7.7], [0.517, 3.438, 7.92], [1.548, 3.061, 6.13], [6.206, 5.764, 7.69], [1.466, 8.172, 7.661], [6.846, 1.814, 8.203], [5.192, 9.052, 8.168], [3.387, 7.977, 8.179], [6.962, 5.309, 5.578], [6.879, 6.044, 4.958], [6.892, 8.544, 3.691], [1.034, 0.885, 3.479], [0.503, 1.544, 3.021], [2.618, 3.776, 3.006], [4.565, 9.685, 4.312], [4.377, 10.627, 4.22], [3.936, 6.808, 2.0], [4.161, 6.147, 8.35], [4.05, 3.949, 8.801], [9.374, 8.085, 8.776], [10.029, 0.167, 8.195], [10.317, 5.06, 8.63], [5.787, 4.366, 9.59], [2.788, 10.185, 8.566], [5.259, 0.34, 8.672], [7.332, 8.717, 8.775], [1.01, 1.507, 8.349], [3.809, 2.838, 10.679], [7.42, 3.191, 9.57], [-0.046, 3.134, 10.197], [0.401, 6.887, 9.972], [4.607, 5.173, 13.119], [6.73, 6.868, 9.405], [0.434, 9.86, 9.725], [4.387, 0.231, 10.538], [6.708, 10.445, 9.621], [10.752, 1.051, 9.944], [8.305, 4.705, 10.757], [10.298, 5.124, 10.61], [8.834, 1.76, 10.079], [2.273, 10.136, 10.624], [2.069, 4.092, 9.201], [6.437, 1.893, 10.933], [7.912, 8.572, 10.876], [2.927, 8.131, 10.264], [10.028, 8.546, 10.689], [7.48, 6.549, 11.215], [7.943, 0.398, 11.288], [4.757, 1.657, 11.946], [1.552, 1.21, 11.011], [9.549, 10.482, 11.243], [0.883, 4.987, 11.776], [1.87, 3.255, 11.083], [9.493, 6.773, 11.628], [3.439, 5.378, 11.466], [2.0, 6.728, 11.406], [6.12, 6.208, 12.55], [8.719, 2.029, 13.079], [3.171, -0.208, 13.094], [5.596, 3.363, 12.958], [2.787, 3.044, 13.475], [4.834, 5.226, 15.482], [2.81, 7.084, 13.714], [11.89, 8.591, 11.948], [11.905, 8.873, 12.875], [6.326, -0.254, 13.065], [6.568, 3.294, 13.05]], "held_atoms": [0, 1, 2, 3, 4, 5, 6, 7, 8, 9, 10, 11, 12, 13, 14, 15, 16, 17, 18, 19, 20, 21, 22, 23, 24, 25, 26, 27, 28, 29, 30, 31, 32, 33, 34, 35, 36, 37, 38, 39, 40, 41, 42, 43, 44, 45, 46, 47, 48], "kicked_atoms": [92], "direction_of_the_kick": [0, 0, 1], "moves_of_over_0.2_Å_by_the_end_of_the_trial_at_7.69_eV": {"O 59": [-0.06, -0.1, 0.27], "O 86": [-0.15, -0.17, 0.21], "O 88": [-0.13, -0.02, -0.16], "Cl 90": [-0.06, 0.27, 0.07], "O 91": [-0.5, -0.18, 0.52], "Cl 92": [0.0, -0.06, 4.6], "Cl 93": [0.53, 0.48, 0.0], "H 98": [-1.16, -0.3, 1.34]}}, "notes_on_the_results": {"doubts": ["At 7.289 eV much binding remained where the trajectory stopped, 1.44 eV (20% of the kick). That usually means that the fragment still shares charge with the slab, which r²SCAN exaggerates. Any further loss to the slab is neglected.", "At 7.69 eV much binding remained where the trajectory stopped, 1.35 eV (18% of the kick). That usually means that the fragment still shares charge with the slab, which r²SCAN exaggerates. Any further loss to the slab is neglected."]}, "run_times": ["r²SCAN relaxation in VASP (99 atoms): 636 s on 16 vCPUs (Intel Xeon).", "single point in VASP (r²SCAN), 7 runs (98 to 99 atoms): 111 to 1,692 s each on 16 vCPUs (AMD EPYC, Intel Xeon).", "single points of a free atom or molecule in VASP, in several spin states (r²SCAN) (1 atoms): 31 s on 16 vCPUs (AMD EPYC).", "a leg of a r²SCAN trajectory in VASP, 10 runs (99 atoms): 2,542 to 5,903 s each on 16 vCPUs (AMD EPYC, Intel Xeon).", "single points in VASP (r²SCAN, r²SCAN+rVV10, PBEsol, RPBE), 2 runs (98 to 99 atoms): 405 to 695 s each on 16 vCPUs (AMD EPYC).", "single points of a free atom or molecule in VASP, in several spin states (r²SCAN, r²SCAN+rVV10, PBEsol, RPBE) (1 atoms): 41 s on 16 vCPUs (AMD EPYC).", "r²SCAN single point in VASP, with Bader's charges by critic2 (99 atoms): 228 s on 16 vCPUs (AMD EPYC).", "single points in VASP (r²SCAN, HSE06), 2 runs (98 to 99 atoms): 731 to 2,120 s each on 16 vCPUs (Intel Xeon).", "single points of a free atom or molecule in VASP, in several spin states (r²SCAN, HSE06) (1 atoms): 42 s on 16 vCPUs (Intel Xeon)."]}